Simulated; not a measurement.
{"formula": "MgBe2H6", "space_group": "Ibam", "property": "refractive index and optical absorption", "method": {"name": "r²SCAN by independent particles, moved to HSE06's gap, without excitons, local fields, phonons or spin–orbit coupling", "program": "dft", "known_error": "In our tests on 54 crystals with direct gaps over 1.2 eV, it missed the refractive index measured below the gap by 3% on average, while Abbe numbers were about a quarter too high, and absorption near the edge was often only half the measured."}, "notes": ["The onsets share the error of HSE06's gap. In our tests on 19 crystals other than halides to which it gave over 6 eV, HSE06 missed the measured gap, mostly an edge of absorption, by 0.65 eV on average, and was usually too narrow.", "The remaining notes are on the crystal's structure and ground state.", "The gap in r²SCAN is typically 20 to 30% too narrow, by our tests."], "values": {"refractive_index_at_long_wavelengths": 1.68, "electronic_permittivity": 2.83, "refractive_index_at_589_nm": 1.71, "refractive_index_at_589_nm_by_polarisation": {"along a": 1.74, "along b": 1.7, "along c": 1.7}, "birefringence_at_long_wavelengths": 0.035, "birefringence_at_589_nm": 0.039, "abbe_number": 34, "onset_of_direct_absorption_at_1_per_μm_eV": 6.39, "onset_above_band_gap_eV": 0.11, "onset_of_direct_absorption_at_10_per_μm_eV": 7.2, "direct_absorption_at_589_nm_per_μm": 0, "efficiency_of_an_ideal_solar_cell_0.5_μm_thick_by_direct_absorption_percent": 0.0}, "structure": {"cell": {"a": 4.102, "b": 9.726, "c": 8.658}, "sites": [["Mg", "4a", 0, 0, 0.25], ["Be", "8j", 0.1837, 0.1766, 0], ["H", "8j", 0.1689, 0.8109, 0], ["H", "16k", 0.2267, 0.3959, 0.3652]], "relaxed_in": "r²SCAN", "starting_structure": "a calculated one from the Alexandria database"}, "ground_state": {"method": "r²SCAN", "program": "dft", "energy_above_hull_meV_per_atom": 22, "magnetic_order": "none"}, "notes_on_the_results": {"notes": ["Every transition is moved up by 0.71 eV, which makes the least direct gap 6.28 eV, as in HSE06. That is also its band gap.", "The transition across r²SCAN's least direct gap, at Γ, is forbidden or nearly so: its Kane energy 2|p|²/m is under 0.01 eV. The first transition at that point whose mean Kane energy is 1 eV or more lies 0.03 eV higher.", "Some polarisation reaches 1 per μm at 6.32 eV, and at 7.06 eV all of them do, a spread of 0.74 eV. By axis, it is first reached at 6.32 eV along a, 7.06 eV along b and 7.04 eV along c.", "Up to 13 eV, the mean ε₂, smoothed by 0.1 eV, has a peak of 9.6 at 8.0 eV."]}, "run_times": {"this_property": ["HSE06 single point with band energies (18 atoms, 45 k-points, bands at 6 k-points): 7 s on 16 vCPUs (AMD EPYC).", "r²SCAN single point with independent-particle optics (18 atoms, 135 k-points, 66 bands, k·p interpolation between the k-points): 45 s on 4 vCPUs (Intel Xeon).", "r²SCAN single point with independent-particle optics (18 atoms, 135 k-points, 1 k-point for the optics, 32 empty bands): 10 s on 4 vCPUs (Intel Xeon).", "Together these used 5.5 vCPU-minutes."]}}